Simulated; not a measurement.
{"formula": "RbCl2F8", "space_group": "C2/m", "property": "band gap", "method": {"name": "HSE06, without phonons or spin–orbit coupling", "program": "dft", "known_error": "We have no test on such magnets, and in our tests on 44 magnetic insulators of 3d metals HSE06 missed the measured gap by 0.7 eV on average."}, "notes": ["Whether the gap is direct is judged in the zone of the magnetic cell, which is twice as large as the crystal's primitive cell and folds its bands.", "The remaining notes are on the crystal's structure and ground state.", "r²SCAN can choose the wrong magnetic order, or give one to a crystal that really has none."], "values": {"band_gap_eV": 0.69, "gap_type": "indirect", "least_direct_gap_eV": 0.76, "sizes_of_the_largest_moments_within_atomic_spheres_μB": {"Cl": 0.13, "F": 0.11}}, "structure": {"cell": {"a": 12.028, "b": 6.176, "c": 4.728, "beta": 97.38}, "sites": [["Rb", "2a", 0, 0, 0], ["Cl", "4i", 0.3511, 0, 0.428], ["F", "4i", 0.262, 0, 0.1085], ["F", "4i", 0.4443, 0, 0.7561], ["F", "8j", 0.1397, 0.2124, 0.5783]], "relaxed_in": "r²SCAN", "starting_structure": "a calculated one from the Alexandria database"}, "ground_state": {"method": "r²SCAN", "program": "dft", "energy_above_hull_meV_per_atom": 46, "band_gap_eV": 0.37, "magnetic_order": "antiferromagnetic"}, "notes_on_the_results": {"notes": ["The remaining notes are on the crystal's structure and ground state.", "Each spin is spread over several atoms or lies between them. The spin density's absolute value adds up to 1.01 μB per formula unit, and the moments within atomic spheres, without their signs, to 0.71. The state that counts as parallel spins has a net moment of 1.00 μB per formula unit."]}, "run_times": {"this_property": ["HSE06 single point with band energies (22 atoms, 24 k-points, bands at 7 k-points, spin-polarised): 1.8 min on 16 vCPUs (Intel Xeon)."]}}